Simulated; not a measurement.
{"formula": "Y5RhPd4", "space_group": "P4/mmm", "property": "Bader charges", "method": {"name": "r²SCAN, with Bader's analysis of the density", "program": "our DFT code", "known_error": "In our tests on over 100 crystals, our DFT code's and VASP's mean charges of an element differed by 0.01 e in the median, and by about 0.3 e at most, in perchlorates, where our DFT code's match a calculation with all the electrons."}, "notes": ["A Bader charge is not an oxidation state: in a salt it's usually smaller, and in an alloy it also counts how the atoms share the space.", "Our own script averages the atoms' charges, and gives any maximum of the density on a bond between two like atoms of a non-metal or metalloid to those atoms.", "Electrons between the atoms, as in an electride, count as an atom's unless the density has a maximum there."], "values": {"mean_charges_e": {"Y": 1.64, "Rh": -1.75, "Pd": -1.62}, "mean_basin_volumes_Å3": {"Y": 15.3, "Rh": 26.6, "Pd": 27.0}}, "structure": {"cell": {"a": 3.48, "c": 17.435}, "sites": [["Y", "1a", 0, 0, 0], ["Y", "2g", 0, 0, 0.2022], ["Y", "2g", 0, 0, 0.4043], ["Rh", "1d", 0.5, 0.5, 0.5], ["Pd", "2h", 0.5, 0.5, 0.1011], ["Pd", "2h", 0.5, 0.5, 0.3022]], "relaxed_in": "r²SCAN", "starting_structure": "a calculated one from the Alexandria database"}, "ground_state": {"method": "r²SCAN", "program": "our DFT code", "energy_above_hull_meV_per_atom": 25, "magnetic_order": "none"}, "run_times": {"this_property": ["Our DFT code, r²SCAN single point with Bader charges (10 atoms, 392 k-points): 34 s on 4 vCPUs (AMD EPYC)."]}}